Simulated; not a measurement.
{"material": "amorphous SiO₂/largely crystalline HfO₂ with an oxide layer of 50% Dy and 50% Ta", "family": "dipole layers between amorphous silica and largely crystalline hafnia", "design": {"dopant": "Ta", "codopant": "Dy", "share": 50}, "added_cations_1e14_per_cm2": {"Dy": 3.63, "Ta": 3.63}, "method": "Learned potentials made this structure. NEP89 quenched the two films, and PET-MAD relaxed them, and then, with every mass set to 25 u, melted the middle of the stack at 5000 K, held it at 3200 K for 4.5 ps, cooled it to 1400 K in 9 ps and then to 100 K, and relaxed it. r²SCAN in our DFT code at 500 eV (PAW, Γ point, dipole correction) then relaxed it for up to 12 steps, towards 0.12 eV/Å. Atoms tagged 0 stayed where the potentials put them, and those tagged 2 moved as one body. The undoped stacks' and crystalline oxides' values were calculated beforehand in our DFT code, with the same PAW files. A threshold shift is the vacuum step of a blank, which is the same stack with a layer of HfO₂, less this stack's. The learned potential is poor for open 4f shells, so it melted Y in place of Dy, and only the DFT relaxation tells the two apart. There Dy is trivalent, with its 4f electrons held in the core, so their levels are left out of the gap.", "check_against_measurements": "This method missed its check: for six elements, differences between mean shifts were 0.32 V off, where 0.25 was allowed and predicting no change gives 0.44. That supports a large change's direction, and not its size. The other quantities are unchecked. Measured with Dy alone, in other stacks: about −0.25 V from a 1 nm cap, of which an unknown share reached the interface (Van Elshocht et al., Journal of Vacuum Science and Technology B 27, 209, 2009).", "limits": "There is no silicon channel, gate metal or fixed charge, and the layer was put at the interface by hand. The potentials have no explicit long-range electrostatics. PET-MAD's energies favour large dipoles more than r²SCAN's do, so it probably exaggerates differences between layers. The slab's free faces can set its gap. The melt's height is fixed by an assumed volume for each oxide, which the added thickness mostly repeats.", "note": "This is one small glass. Its step scatters from glass to glass by 0.6 to 1.2 V, depending on the layer, so only the mean of many is a prediction. A state's shares are as our DFT code divides it among the atoms, and another division would give other shares.", "caution": "Some of these results are doubtful; see the notes after them.", "zero_of_the_shifts": "The blank only adds HfO₂ to HfO₂, which should shift nothing, yet its vacuum step lies 0.26 ± 0.05 V from that of the stack with no layer, for an unknown cause. So the zero of these shifts is unsure by about that much, and those from the blank were mostly more negative than the measured ones. This layer's mean shift is negative from the blank and positive from the stack with no layer, so the calculation doesn't show which way it moves a threshold.", "threshold_shift_of_all_cells_V": {"mean": -0.116, "standard_error": 0.074, "cells": 128, "mean_from_the_stack_with_no_layer": 0.149}, "r2SCAN": {"vacuum_step_hafnia_less_silica_eV": -1.373, "slab_gap_eV": 3.764, "highest_filled_state_shares": {"O": 0.96, "Si": 0.04, "Hf": 0.0, "Dy": 0.0, "Ta": 0.0}, "lowest_empty_state_shares": {"O": 0.34, "Si": 0.0, "Hf": 0.06, "Dy": 0.0, "Ta": 0.59}, "threshold_shift_V": -0.481, "largest_force_left_eV_per_angstrom": 0.056, "dopants": {"Dy": {"effective_coordination_number": 5.42, "oxygen_bond_angstrom": 2.277, "share_of_its_oxygens_on_Si": 0.32, "share_of_its_oxygens_on_Hf": 0.58}, "Ta": {"effective_coordination_number": 5.13, "oxygen_bond_angstrom": 1.947, "share_of_its_oxygens_on_Si": 0.17, "share_of_its_oxygens_on_Hf": 0.56}}, "Si_O_Si_bridges": 45, "oxygens_on_one_Si": 7, "O_O_bonds": 0}, "structure_from_the_learned_potentials": {"cell_angstrom": [10.5, 10.5, 29.0], "elements": "O O O O O O O O O O Si O O Si O Si O Si Si Si O O Si O Si Si O O O O O O O O O Si Si Si Si O O O O Si Si Si Si O O O O O O Si O Si Si Si O Si Si O O O Si O O O O O O O Hf O O Hf O O O Hf Hf O Hf O Hf Hf Hf Hf O Hf O O Hf O O O Hf Hf Hf O O O O O O O O O O O O Hf Hf O Hf Hf O O O Hf O O Hf O O O O O Hf O O O O O O Hf O O Hf O O O O Hf O Dy O O O O O O O Ta O Ta O O O O Dy O Ta Dy O O Ta Dy", "tags": "000000101001100110010111001110000001011111110011010100101011101010111111111211222211112211212122112222211112221211221211111121212122122122112222111111111111111111111111", "positions_angstrom": [[5.554, 1.892, 6.09], [6.562, 4.452, 5.581], [10.26, 9.547, 7.527], [0.335, 1.472, 8.646], [4.855, 10.169, 7.454], [3.696, 0.195, 5.113], [9.653, 3.241, 11.334], [0.95, 10.071, 5.2], [9.868, 8.26, 11.859], [6.982, 8.707, 7.555], [5.445, 3.518, 6.384], [1.481, 9.388, 12.755], [4.213, 0.786, 11.328], [2.313, 3.588, 6.017], [0.058, 5.784, 7.792], [3.486, 7.416, 9.483], [4.458, 3.636, 14.004], [0.138, 5.9, 6.178], [1.889, 1.726, 8.249], [6.525, 8.57, 12.52], [4.656, 7.613, 8.359], [1.99, 7.146, 8.896], [4.251, 5.162, 13.501], [7.95, 3.608, 9.359], [2.177, 0.62, 5.573], [10.296, 10.442, 8.856], [7.078, 3.987, 11.851], [2.139, 2.038, 12.393], [8.794, 10.466, 9.518], [8.821, 9.131, 5.496], [3.919, 3.954, 5.926], [5.776, 3.847, 7.974], [0.394, 7.495, 5.828], [2.238, 0.575, 7.182], [6.264, 9.827, 5.314], [4.571, 9.744, 11.024], [7.304, 8.705, 5.942], [3.146, 1.964, 11.115], [0.867, 5.988, 9.194], [0.064, 6.015, 13.004], [9.843, 0.331, 11.891], [6.406, 5.56, 10.016], [3.422, 8.712, 10.476], [3.059, 4.865, 10.871], [7.601, 5.665, 6.024], [6.919, 4.729, 8.778], [8.378, 0.222, 11.069], [5.094, 9.337, 12.507], [7.612, 5.646, 7.646], [3.91, 6.052, 10.219], [9.173, 5.46, 5.577], [7.606, 1.621, 11.217], [2.057, 3.175, 7.565], [10.387, 9.056, 5.984], [0.715, 9.713, 10.039], [5.102, 0.3, 5.97], [6.738, 5.758, 11.611], [5.566, 8.991, 8.32], [1.68, 4.792, 10.007], [0.355, 9.51, 11.623], [8.13, 3.154, 10.898], [7.103, 7.134, 5.487], [6.224, 7.343, 11.554], [1.957, 2.213, 5.151], [9.753, 6.658, 11.76], [1.336, 4.87, 5.667], [5.692, 9.624, 9.819], [8.28, 6.121, 11.982], [3.818, 3.44, 10.905], [10.225, 6.363, 10.251], [2.627, 1.596, 9.638], [7.579, 9.603, 11.862], [4.243, 10.196, 16.599], [7.003, 8.179, 14.01], [7.072, 9.468, 19.471], [1.408, 7.315, 22.354], [1.131, 4.58, 19.247], [8.39, 1.758, 20.335], [8.408, 5.949, 23.83], [10.159, 4.65, 23.459], [4.911, 2.066, 22.357], [4.911, 5.946, 23.826], [10.104, 5.942, 19.694], [8.442, 7.198, 20.189], [10.093, 0.887, 16.528], [10.089, 0.937, 19.755], [6.657, 9.899, 23.456], [6.661, 4.653, 23.457], [3.032, 0.178, 14.946], [5.201, 2.921, 17.633], [6.657, 8.426, 22.064], [8.958, 0.217, 18.149], [1.408, 2.064, 22.358], [1.396, 7.136, 20.191], [1.407, 8.755, 23.879], [8.406, 0.697, 23.834], [8.632, 8.698, 18.525], [6.676, 0.842, 19.687], [10.156, 9.9, 23.457], [3.159, 3.176, 22.073], [10.159, 3.176, 22.071], [8.405, 8.756, 23.876], [4.912, 3.506, 23.884], [3.16, 2.831, 18.474], [1.421, 1.685, 20.188], [8.456, 4.843, 19.007], [6.996, 2.386, 18.329], [4.905, 0.697, 23.829], [10.159, 8.426, 22.067], [3.158, 8.427, 22.067], [0.998, 6.75, 15.326], [8.408, 7.314, 22.352], [1.379, 8.485, 18.459], [10.278, 4.453, 16.677], [4.908, 7.314, 22.352], [3.16, 4.65, 23.459], [8.544, 8.93, 16.394], [1.409, 5.945, 23.827], [10.133, 2.412, 18.204], [6.632, 6.109, 19.501], [2.996, 8.435, 15.942], [0.24, 0.567, 14.603], [1.505, 9.487, 14.776], [7.145, 7.16, 17.796], [8.409, 3.507, 23.884], [10.194, 7.25, 18.179], [10.156, 5.897, 21.872], [2.862, 9.972, 18.422], [8.409, 2.064, 22.359], [5.277, 4.74, 18.787], [1.408, 3.504, 23.887], [3.151, 0.648, 21.873], [8.942, 3.892, 14.014], [3.158, 5.899, 21.873], [10.154, 0.648, 21.874], [3.271, 1.102, 19.594], [4.908, 8.754, 23.88], [6.656, 0.648, 21.873], [8.366, 3.529, 17.347], [8.472, 6.23, 15.344], [1.405, 0.696, 23.831], [6.66, 5.898, 21.869], [6.661, 3.177, 22.07], [3.157, 9.902, 23.457], [4.573, 1.813, 16.059], [6.776, 3.68, 14.172], [4.973, 1.895, 20.325], [3.03, 5.316, 12.456], [4.001, 6.124, 14.781], [2.544, 4.594, 16.594], [6.586, 3.964, 16.364], [2.7, 6.886, 17.947], [1.433, 1.934, 16.569], [10.142, 5.176, 14.678], [5.025, 0.731, 18.255], [2.664, 6.546, 16.053], [1.008, 3.825, 14.37], [5.705, 8.958, 16.245], [5.79, 5.504, 13.06], [0.016, 9.472, 19.557], [2.81, 2.362, 14.718], [4.975, 6.988, 20.199], [7.294, 7.757, 15.855], [10.477, 2.332, 13.013], [0.683, 9.532, 16.736], [8.642, 2.088, 15.935], [1.298, 3.538, 17.623], [3.291, 5.611, 19.667]]}, "structure_after_r2SCAN": {"cell_angstrom": [10.5, 10.5, 29.0], "elements": "O O O O O O O O O O Si O O Si O Si O Si Si Si O O Si O Si Si O O O O O O O O O Si Si Si Si O O O O Si Si Si Si O O O O O O Si O Si Si Si O Si Si O O O Si O O O O O O O Hf O O Hf O O O Hf Hf O Hf O Hf Hf Hf Hf O Hf O O Hf O O O Hf Hf Hf O O O O O O O O O O O O Hf Hf O Hf Hf O O O Hf O O Hf O O O O O Hf O O O O O O Hf O O Hf O O O O Hf O Dy O O O O O O O Ta O Ta O O O O Dy O Ta Dy O O Ta Dy", "tags": "000000101001100110010111001110000001011111110011010100101011101010111111111211222211112211212122112222211112221211221211111121212122122122112222111111111111111111111111", "positions_angstrom": [[5.554, 1.892, 6.09], [6.562, 4.452, 5.581], [10.26, 9.547, 7.527], [0.335, 1.472, 8.646], [4.855, 10.169, 7.454], [3.696, 0.195, 5.113], [9.795, 3.346, 11.238], [0.95, 10.071, 5.2], [9.863, 8.379, 11.886], [6.982, 8.707, 7.555], [5.445, 3.518, 6.384], [1.583, 9.444, 12.674], [4.319, 0.856, 11.301], [2.313, 3.588, 6.017], [0.058, 5.784, 7.792], [3.478, 7.482, 9.467], [4.634, 3.751, 13.96], [0.138, 5.9, 6.178], [1.889, 1.726, 8.249], [6.582, 8.636, 12.46], [4.656, 7.613, 8.359], [2.025, 7.184, 8.813], [4.407, 5.26, 13.431], [7.998, 3.639, 9.32], [2.177, 0.62, 5.573], [10.296, 10.442, 8.856], [7.219, 4.059, 11.815], [2.253, 2.135, 12.343], [8.806, 10.492, 9.541], [8.821, 9.131, 5.496], [3.919, 3.954, 5.926], [5.776, 3.847, 7.974], [0.394, 7.495, 5.828], [2.238, 0.575, 7.182], [6.264, 9.827, 5.314], [4.596, 9.792, 10.986], [7.304, 8.705, 5.942], [3.238, 2.026, 11.053], [0.903, 6.045, 9.158], [0.247, 6.152, 12.893], [9.929, 0.417, 11.875], [6.389, 5.554, 10.009], [3.412, 8.816, 10.411], [3.096, 4.928, 10.861], [7.601, 5.665, 6.024], [6.919, 4.729, 8.778], [8.448, 0.308, 11.09], [5.096, 9.3, 12.454], [7.612, 5.646, 7.646], [3.908, 6.173, 10.283], [9.173, 5.46, 5.577], [7.738, 1.733, 11.258], [2.057, 3.175, 7.565], [10.387, 9.056, 5.984], [0.737, 9.72, 10.012], [5.102, 0.3, 5.97], [6.86, 5.834, 11.552], [5.566, 8.991, 8.32], [1.709, 4.867, 10.007], [0.404, 9.577, 11.602], [8.264, 3.241, 10.856], [7.103, 7.134, 5.487], [6.436, 7.443, 11.426], [1.957, 2.213, 5.151], [9.841, 6.776, 11.712], [1.336, 4.87, 5.667], [5.727, 9.645, 9.804], [8.412, 6.149, 11.927], [3.876, 3.509, 10.798], [10.304, 6.548, 10.197], [2.658, 1.588, 9.623], [7.576, 9.79, 11.928], [4.482, 10.358, 16.465], [7.084, 8.192, 13.923], [7.35, 9.633, 19.32], [1.708, 7.516, 22.172], [1.393, 4.749, 19.111], [8.678, 1.953, 20.16], [8.708, 6.15, 23.648], [10.458, 4.851, 23.277], [5.21, 2.267, 22.175], [5.21, 6.148, 23.644], [10.377, 6.125, 19.516], [8.728, 7.378, 20.016], [10.308, 1.067, 16.385], [10.369, 1.123, 19.588], [6.956, 10.1, 23.274], [6.961, 4.854, 23.275], [3.252, 0.31, 14.809], [5.464, 3.085, 17.475], [6.957, 8.627, 21.882], [9.171, 0.414, 18.004], [1.707, 2.265, 22.176], [1.667, 7.334, 20.02], [1.707, 8.956, 23.697], [8.706, 0.898, 23.651], [8.906, 8.887, 18.356], [6.979, 1.017, 19.497], [10.456, 10.102, 23.275], [3.459, 3.377, 21.89], [10.458, 3.377, 21.889], [8.705, 8.957, 23.694], [5.212, 3.707, 23.701], [3.432, 3.022, 18.323], [1.703, 1.888, 20.004], [8.717, 5.024, 18.833], [7.272, 2.564, 18.137], [5.205, 0.898, 23.647], [10.458, 8.627, 21.885], [3.458, 8.628, 21.885], [1.218, 6.895, 15.199], [8.708, 7.515, 22.17], [1.654, 8.652, 18.296], [10.527, 4.616, 16.564], [5.207, 7.516, 22.17], [3.459, 4.851, 23.277], [8.748, 9.128, 16.226], [1.709, 6.146, 23.645], [10.365, 2.584, 18.036], [6.904, 6.274, 19.366], [3.182, 8.604, 15.881], [0.491, 0.738, 14.486], [1.714, 9.624, 14.68], [7.377, 7.328, 17.665], [8.709, 3.708, 23.701], [10.464, 7.425, 18.007], [10.455, 6.098, 21.689], [3.107, 10.158, 18.288], [8.708, 2.265, 22.176], [5.555, 4.91, 18.636], [1.708, 3.705, 23.704], [3.451, 0.849, 21.69], [9.068, 4.096, 13.94], [3.458, 6.1, 21.69], [10.454, 0.849, 21.691], [3.563, 1.286, 19.444], [5.208, 8.956, 23.698], [6.955, 0.85, 21.69], [8.6, 3.75, 17.15], [8.755, 6.411, 15.31], [1.705, 0.897, 23.649], [6.96, 6.099, 21.687], [6.961, 3.378, 21.887], [3.457, 10.103, 23.275], [4.848, 1.948, 15.898], [6.92, 3.598, 14.045], [5.276, 2.106, 20.137], [3.113, 5.317, 12.464], [4.221, 6.288, 14.671], [2.752, 4.741, 16.431], [6.807, 4.141, 16.191], [2.957, 7.018, 17.822], [1.69, 2.07, 16.465], [10.327, 5.334, 14.574], [5.286, 0.893, 18.114], [2.879, 6.696, 15.928], [1.146, 3.928, 14.271], [5.93, 9.124, 16.147], [5.914, 5.594, 12.945], [0.268, 9.657, 19.37], [2.968, 2.475, 14.594], [5.248, 7.164, 20.03], [7.517, 7.9, 15.757], [10.599, 2.465, 12.958], [0.875, 9.717, 16.611], [8.858, 2.25, 15.748], [1.548, 3.687, 17.501], [3.581, 5.751, 19.502]]}, "notes_on_the_results": {"known_limit": "Where our DFT code holds a lanthanide's 4f shell in the core, it uses pslibrary's PAW files with an added f projector. That projector was set by agreement with VASP, so a repeat in VASP isn't wholly independent. "}, "run_times": ["melt and quench of 2 cells with the learned potential PET-MAD, 64 runs (168 atoms): 2,017 to 6,355 s each on 4 vCPUs (AMD EPYC, Intel Xeon).", "r²SCAN relaxation in our DFT code, 128 runs (168 atoms): 111 to 1,017 s each on 16 vCPUs (AMD EPYC, Intel Xeon).", "HSE06 single point in our DFT code, 4 runs (168 atoms): 610 to 1,222 s each on 16 vCPUs (AMD EPYC, Intel Xeon)."]}